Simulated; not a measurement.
{"formula": "Sm2Cu(SO4)2(TeO3)2", "space_group": "P-1", "property": "band gap and magnetic moments under pressure", "method": {"name": "r²SCAN, from cells of slightly less and more volume with the shape and atoms relaxed, at 0 K", "program": "our DFT code", "known_error": "In our tests of r²SCAN on nine mostly stiff crystals without moments, the gap's dE/d ln V was on average 1.0 eV from the measured one and its dE/dP 7 meV per GPa, though a soft crystal's error per GPa can be many times that, and those tests say nothing of a magnet's slopes; none of those tests used our PAW files with 4f in the core."}, "notes": ["With 4f held in the core, the band edges are those of the other electrons, and the real crystal may have a 4f level between them.", "The slopes leave out spin–orbit coupling, which can change them.", "The remaining notes are on the crystal's structure and ground state.", "Sm is calculated as trivalent, with its 4f electrons held in the core, so their moment and levels are left out. Its PAW file is pslibrary's, regenerated with an added f projector that was set by agreement with VASP.", "Sm's empty 4f level may really lie below the conduction band, and narrow the gap.", "The ground state's values with spin–orbit coupling are our DFT code's without it, plus the changes that VASP finds in r²SCAN, since our DFT code can't add it with our PAW files that hold 4f electrons in the core.", "r²SCAN can choose the wrong magnetic order, or give one to a crystal that really has none."], "caution": "The crystal's structure or ground state is in some doubt; see the notes after the results.", "values": {"gap_slope_with_pressure_meV_per_GPa": 38.8, "gap_slope_with_log_volume_eV": -2.08, "least_direct_gap_slope_with_log_volume_eV": -2.11, "log_moment_slope_with_log_volume": -0.06, "hydrostatic_bulk_modulus_GPa": 53.6}, "structure": {"cell": {"a": 5.207, "b": 7.946, "c": 8.245, "alpha": 62.16, "beta": 74.19, "gamma": 85.52}, "sites": [["Sm", "2i", 0.0672, 0.2492, 0.5204], ["Cu", "1a", 0, 0, 0], ["Te", "2i", 0.4917, 0.731, 0.1492], ["S", "2i", 0.2547, 0.7448, 0.7541], ["O", "2i", 0.1371, 0.7446, 0.9362], ["O", "2i", 0.149, 0.5834, 0.7435], ["O", "2i", 0.1781, 0.9179, 0.5963], ["O", "2i", 0.2541, 0.928, 0.1521], ["O", "2i", 0.2606, 0.5621, 0.3845], ["O", "2i", 0.2708, 0.1851, 0.7627], ["O", "2i", 0.4522, 0.2594, 0.2816]], "relaxed_in": "r²SCAN", "starting_structure": "a measured one from the Crystallography Open Database"}, "ground_state": {"method": "r²SCAN", "program": "our DFT code", "energy_above_hull_meV_per_atom": 0, "band_gap_eV": 1.73, "band_gap_with_spin_orbit_eV": 1.73, "magnetic_order_without_4f_moments": "antiferromagnetic"}, "notes_on_the_results": {"notes": ["With 2% less and more volume (steps of 0.02 in ln V), and the shape and atoms relaxed, in the same magnetic order, the pressure changes by +1.18 and −0.96 GPa, which is a bulk modulus of 53.6 GPa. Each 1% of volume changes a by 0.28%, b by 0.28% and c by 0.32%, and the angles too.", "The r²SCAN gap changes by +42 meV when squeezed and by −41 meV when stretched, so dE/d ln V is −2.08 eV and dE/dP is 38.8 meV per GPa.", "The least direct gap changes by +43 meV when squeezed and by −42 meV when stretched, so its dE/d ln V is −2.11 eV and its dE/dP is 39.4 meV per GPa.", "The integral of the spin density's size, which is 0.05 μB per atom, changes by +0.11% when squeezed and by −0.12% when stretched, so d ln m/d ln V is −0.06.", "The remaining notes are on the crystal's structure and ground state.", "Without a U, the gap in r²SCAN of a compound with moments on an open d shell can be several times too narrow."]}, "run_times": {"this_property": ["Our DFT code, r²SCAN relaxation in a fixed cell, 9 runs (42 atoms, 75 k-points, spin-polarised): from 3.0 min (5 steps) to 4.8 min (7 steps) on 16 vCPUs (AMD EPYC), summing to 34 min.", "Our DFT code, r²SCAN single point with band energies, 3 runs (42 atoms, 75 k-points, bands at 54 k-points, spin-polarised): 81 s to 1.9 min each on 16 vCPUs (AMD EPYC), summing to 4.7 min.", "Together these used 10 vCPU-hours."]}}